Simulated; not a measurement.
{"formula": "NaMgF3", "space_group": "Cmcm", "property": "Seebeck coefficient against doping and temperature", "of": {"carriers": "electrons"}, "method": {"name": "Boltzmann equation at a constant relaxation time, on HSE06's bands with spin–orbit coupling, as our own script fitted them to its levels and r²SCAN's", "program": "The DFT code and BoltzTraP2 26.3.1", "known_error": "In our only tests with gaps over 1 eV in r²SCAN, on three oxides and TiCoSb, whose gaps reach 2.2 eV, it fell short of all 14 measured coefficients, typically by a third."}, "notes": ["BoltzTraP2 interpolated the bands from 194 k-points that symmetry leaves distinct, and misses further points near the edges by about 1 meV.", "Each mass is that of one parabolic band with as many electrons and the same conductivity or Seebeck coefficient.", "The values without an axis are for grains of all orientations side by side.", "While one sign of carrier conducts, the coefficient depends on how the relaxation time changes with energy, and not on its length. The second set of values has scattering in proportion to the density of states, which in doped crystals missed measurements by more, nearly always falling short, and sometimes had the wrong sign.", "The highest power factor is sought among the dopings of 10¹⁷ to 10²¹ per cm³ that give the coefficient the carriers' own sign, and leave the Fermi level within 0.5 eV of the gap.", "Doping only moves the Fermi level in the static crystal's bands, which is crude at 10²¹ per cm³. Phonon drag and polarons are left out, and whether the crystal can be so doped or so heated isn't calculated.", "The remaining notes are on the crystal's structure and ground state.", "A real form can lie above another if it is made at high pressure or temperature. DFT can also misrank two forms, as r²SCAN puts rutile above anatase, and hcp Co above bcc.", "The gap of a halide in r²SCAN is typically 25 to 35% too narrow, by our tests."], "caution": "Some of these results are doubtful; see the notes after them.", "values": {"net_doping_per_cm3": [1e+18, 1e+19, 1e+20, 1e+21], "seebeck_coefficient_microvolt_per_K": {"300 K": [-414, -223, -73, null], "600 K": [-504, -308, -131, null], "900 K": [-557, -360, -174, null]}, "seebeck_coefficient_with_scattering_by_density_of_states_microvolt_per_K": {"300 K": [-366, -180, -50, null], "600 K": [-457, -263, -96, null], "900 K": [-510, -314, -134, null]}, "seebeck_coefficient_by_axis_microvolt_per_K": {"a": {"300 K": [-415, -223, -73, null], "600 K": [-504, -308, -131, null], "900 K": [-557, -360, -174, null]}, "b": {"300 K": [-414, -223, -73, null], "600 K": [-504, -308, -131, null], "900 K": [-557, -360, -174, null]}, "c": {"300 K": [-414, -223, -74, null], "600 K": [-504, -308, -131, null], "900 K": [-557, -360, -174, null]}}, "conductivity_over_relaxation_time_1e18_per_ohm_m_s": {"300 K": [0.052, 0.52, 5.1, null], "600 K": [0.051, 0.51, 5.0, null], "900 K": [0.05, 0.5, 5.0, null]}, "conductivity_over_relaxation_time_by_axis_1e18_per_ohm_m_s": {"a": {"300 K": [0.053, 0.53, 5.2, null], "600 K": [0.052, 0.52, 5.2, null], "900 K": [0.052, 0.52, 5.1, null]}, "b": {"300 K": [0.052, 0.52, 5.1, null], "600 K": [0.051, 0.51, 5.0, null], "900 K": [0.05, 0.5, 5.0, null]}, "c": {"300 K": [0.05, 0.5, 4.9, null], "600 K": [0.05, 0.5, 4.9, null], "900 K": [0.049, 0.49, 4.8, null]}}, "fermi_level_above_the_conduction_band_bottom_eV": {"300 K": [-0.06, 0.01, 0.14, null], "600 K": [-0.17, -0.05, 0.12, null], "900 K": [-0.31, -0.12, 0.1, null]}, "conductivity_mass_in_electron_masses": {"300 K": [0.55, 0.55, 0.56, null], "600 K": [0.55, 0.55, 0.56, null], "900 K": [0.56, 0.56, 0.57, null]}, "seebeck_mass_in_electron_masses": {"300 K": [0.54, 0.54, 0.54, null], "600 K": [0.54, 0.54, 0.55, null], "900 K": [0.55, 0.55, 0.55, null]}, "highest_power_factor_over_relaxation_time_1e10_W_per_m_K2_s": {"300 K": 3.1, "600 K": 8.6, "900 K": 16}, "doping_at_that_power_factor_per_cm3": {"300 K": 4e+19, "600 K": 1e+20, "900 K": 2e+20}, "seebeck_coefficient_at_that_power_factor_microvolt_per_K": {"300 K": -130, "600 K": -131, "900 K": -132}, "gap_of_these_bands_eV": 9.25}, "structure": {"cell": {"a": 2.987, "b": 9.963, "c": 7.326}, "sites": [["Na", "4c", 0, 0.2561, 0.25], ["Mg", "4a", 0, 0, 0], ["F", "4c", 0, 0.9282, 0.25], ["F", "8f", 0, 0.3728, 0.5578]], "relaxed_in": "r²SCAN", "starting_structure": "a calculated one from the Materials Project"}, "ground_state": {"method": "r²SCAN", "program": "dft", "energy_above_hull_meV_per_atom": 28, "magnetic_order": "none"}, "notes_on_the_results": {"notes": ["The bands are r²SCAN's, corrected by a fit to HSE06's own levels at 56 k-points. Near the edges the fit misses a point that is left out of it by about 3 meV, on average.", "The bands have a gap of 9.25 eV, against a gap of 7.91 eV in r²SCAN with spin–orbit coupling.", "Within 0.3 eV of their bottom, the conduction bands have minima at Γ (one valley).", "A null Seebeck coefficient at one doping is where the Fermi level would lie over 0.5 eV beyond the gap, which wasn't calculated.", "The remaining notes are on the crystal's structure and ground state.", "The crystal lies 28 meV per atom above another structure of this formula, a measured one (COD 9010943) in space group Pnma."]}, "run_times": {"this_property": ["r²SCAN+SOC single point with band energies, 4 runs (10 atoms, 96 k-points): from 10 s (bands at 17 k-points) to 20 s (bands at 109 k-points) on 16 vCPUs (Intel Xeon), summing to 57 s.", "r²SCAN+SOC single point with band energies, 2 runs (10 atoms, 96 k-points, bands at 4 k-points): 19 to 21 s each on 4 vCPUs (Intel Xeon).", "Gaussian-process model of a hybrid's correction to the bands, 3 runs: 1 to 3 s each on 4 vCPUs (AMD EPYC), summing to 5 s.", "HSE06+SOC single point with band energies, 2 runs (10 atoms, 48 k-points, light settings): 53 s (bands at 17 k-points) and 73 s (bands at 22 k-points) on 16 vCPUs (Intel Xeon).", "BoltzTraP2, band interpolation and Boltzmann transport (10 atoms, 14 bands, 194 irreducible k-points): 10 s on 4 vCPUs (AMD EPYC).", "BoltzTraP2, band interpolation and search for valleys (10 atoms, 14 bands, 194 irreducible k-points): 6 s on 4 vCPUs (AMD EPYC).", "Together these used 53 vCPU-minutes."]}}